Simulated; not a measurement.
{"formula": "Cu3PS4", "space_group": "Pmn2_1", "property": "each d shell's own U and V, and the gap and moments with them", "method": {"name": "linear response for U and V in r²SCAN, starting from the crystal as relaxed in r²SCAN", "program": "dft", "settings": {"element": "Cu"}, "run_in": "r²SCAN+U+V", "as_run": ["Linear response in the DFT code, in r²SCAN, gives this crystal no U. Cu has a full d shell, with every orbital at least 97% filled, and a full shell barely responds to a shift of its levels, so that a U from it would mean nothing."], "in_general": "U, the repulsion within a d shell, and V, that with the ligands' p shells, come from their occupations' response to shifted levels, self-consistently in r²SCAN, on the ground state's structure and magnetic order. A U belongs to its functional and orbitals, here the 2+ ions'. Gaps missed measured ones by 0.4 eV on average in chlorides, bromides and chalcogenides, and 1 in oxides. MnF₂'s is over 3 eV too narrow. The DFT code calculates the states, their responses and each U and V. Our own scripts take means, gaps and orbitals' shares from its outputs, and the middle of any V that it gives only as a range."}, "structure": {"cell": {"a": 7.22, "b": 6.291, "c": 6.038}, "sites": [["Cu", "2a", 0, 0.1514, 0], ["Cu", "4b", 0.2471, 0.3248, 0.4924], ["P", "2a", 0, 0.8256, 0.5027], ["S", "2a", 0, 0.1355, 0.6231], ["S", "2a", 0, 0.8213, 0.158], ["S", "4b", 0.2372, 0.668, 0.6183]], "relaxed_in": "r²SCAN", "starting_structure": "a measured one from the Crystallography Open Database"}, "values": {"mean_U_by_linear_response_in_r²SCAN_in_eV": null, "mean_V_to_the_ligands_by_linear_response_in_r²SCAN_in_eV": null, "band_gap_by_r²SCAN+U+V_in_eV": null, "band_gap_by_r²SCAN+U_with_its_own_U_and_no_V_in_eV": null, "largest_moment_of_an_atom_by_r²SCAN+U+V_in_μB": null}, "notes_on_the_results": {"notes": ["Linear response in the DFT code, in r²SCAN, gives this crystal no U. Cu has a full d shell, with every orbital at least 97% filled, and a full shell barely responds to a shift of its levels, so that a U from it would mean nothing."]}, "run_times": {"this_calculation": ["r²SCAN+U+V ground state (16 atoms, 2×2×2 k-mesh): 6 s on 16 vCPUs (Intel Xeon)."]}}